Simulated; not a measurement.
{"material": "amorphous SiO₂/largely crystalline HfO₂ with an oxide layer of 75% Ga and 25% Al", "family": "dipole layers between amorphous silica and largely crystalline hafnia", "design": {"dopant": "Al", "codopant": "Ga", "share": 75}, "added_cations_1e14_per_cm2": {"Al": 1.81, "Ga": 5.44}, "method": "Learned potentials made this structure. NEP89 quenched the two films, and PET-MAD relaxed them, and then, with every mass set to 25 u, melted the middle of the stack at 5000 K, held it at 3200 K for 4.5 ps, cooled it to 1400 K in 9 ps and then to 100 K, and relaxed it. r²SCAN at 500 eV (PAW, Γ point, dipole correction) then relaxed it for up to 12 steps, towards 0.12 eV/Å. Atoms tagged 0 stayed where the potentials put them, and those tagged 2 moved as one body. The undoped stacks' and crystalline oxides' values were calculated beforehand in the DFT code, with the same PAW files. A threshold shift is the vacuum step of a blank, which is the same stack with a layer of HfO₂, less this stack's.", "check_against_measurements": "This method missed its check: for six elements, differences between mean shifts were 0.32 V off, where 0.25 was allowed and predicting no change gives 0.44. That supports a large change's direction, and not its size. The other quantities are unchecked. Measured with Al alone, in other stacks: +40 mV for each 10¹⁴/cm² (Suarez-Segovia et al., IEEE Electron Device Letters), and +0.12 V for 0.56 nm of its oxide (Zheng et al., IEEE Transactions on Electron Devices, 2022). No measured shift was compared for Ga.", "limits": "There is no silicon channel, gate metal or fixed charge, and the layer was put at the interface by hand. The potentials have no explicit long-range electrostatics. PET-MAD's energies favour large dipoles more than r²SCAN's do, so it probably exaggerates differences between layers. The slab's free faces can set its gap. The melt's height is fixed by an assumed volume for each oxide, which the added thickness mostly repeats.", "note": "This is one small glass. Its step scatters from glass to glass by 0.6 to 1.2 V, depending on the layer, so only the mean of many is a prediction. A state's shares are as the DFT code divides it among the atoms, and another division would give other shares.", "zero_of_the_shifts": "The blank only adds HfO₂ to HfO₂, which should shift nothing, yet its vacuum step lies 0.26 ± 0.05 V from that of the stack with no layer, for an unknown cause. So the zero of these shifts is unsure by about that much, and those from the blank were mostly more negative than the measured ones.", "threshold_shift_of_all_cells_V": {"mean": 0.098, "standard_error": 0.073, "cells": 128, "mean_from_the_stack_with_no_layer": 0.363}, "r2SCAN": {"vacuum_step_hafnia_less_silica_eV": -0.692, "slab_gap_eV": 3.758, "highest_filled_state_shares": {"O": 0.95, "Si": 0.0, "Hf": 0.05, "Al": 0.0, "Ga": 0.0}, "lowest_empty_state_shares": {"O": 0.56, "Si": 0.05, "Hf": 0.06, "Al": 0.01, "Ga": 0.32}, "threshold_shift_V": 0.238, "largest_force_left_eV_per_angstrom": 0.094, "dopants": {"Al": {"effective_coordination_number": 4.82, "oxygen_bond_angstrom": 1.865, "share_of_its_oxygens_on_Si": 0.3, "share_of_its_oxygens_on_Hf": 0.6}, "Ga": {"effective_coordination_number": 4.06, "oxygen_bond_angstrom": 1.863, "share_of_its_oxygens_on_Si": 0.41, "share_of_its_oxygens_on_Hf": 0.47}}, "Si_O_Si_bridges": 41, "oxygens_on_one_Si": 14, "O_O_bonds": 0}, "structure_from_the_learned_potentials": {"cell_angstrom": [10.5, 10.5, 29.0], "elements": "O O Si Si Si O O O Si O O Si O O Si O Si O Si Si O O O O O Si O Si O O O O Si O Si Si O O Si O O O O Si O O O O O O Si O O Si O O O O O O Si O Si O Si Si O O O Si Si O O O O O O O Hf O O Hf O Hf O Hf Hf O Hf O Hf Hf O O Hf O O O Hf O O O O O O Hf O O Hf O O Hf O O Hf O Hf O Hf O Hf Hf Hf O Hf O Hf O O O Hf O O O O O O O O O Hf O O Hf Al Ga Ga O O Ga O Ga O O O O Al O O Ga O Ga O O", "tags": "11100011100110011011101000011110000000100010011110101111001111101011100022111121112122111221121122212221122111211111211112212211121212112211111211111111111111111111", "positions_angstrom": [[4.614, 3.813, 10.982], [9.157, 10.095, 11.209], [0.684, 5.753, 11.183], [5.177, 0.056, 7.055], [10.236, 8.836, 7.441], [8.065, 0.122, 8.754], [1.897, 4.71, 11.661], [10.34, 1.314, 9.486], [9.242, 10.232, 12.808], [1.141, 4.42, 7.835], [4.697, 5.555, 5.875], [2.984, 3.879, 10.746], [2.93, 9.24, 12.562], [2.021, 5.082, 5.47], [1.091, 3.98, 6.268], [0.633, 6.96, 12.205], [6.24, 9.625, 12.773], [6.965, 6.523, 7.018], [9.422, 10.467, 9.67], [5.759, 3.801, 9.718], [1.124, 6.258, 9.692], [5.476, 10.496, 8.618], [8.153, 6.679, 9.478], [4.266, 1.364, 6.656], [8.49, 2.088, 7.026], [3.159, 6.142, 6.0], [2.283, 10.496, 5.685], [6.346, 6.493, 13.201], [8.652, 3.978, 14.146], [2.147, 2.561, 10.35], [5.176, 5.387, 13.574], [9.384, 10.019, 6.645], [2.674, 8.983, 6.198], [4.204, 9.258, 6.776], [2.622, 1.268, 6.668], [8.585, 3.684, 6.682], [8.774, 4.814, 7.862], [2.877, 6.382, 7.588], [1.462, 1.268, 9.677], [6.706, 0.15, 6.449], [2.934, 7.616, 5.317], [1.292, 8.655, 7.03], [8.822, 2.033, 15.892], [8.154, 0.487, 7.176], [1.854, 2.555, 6.09], [7.269, 6.596, 14.499], [3.203, 4.683, 9.381], [4.035, 0.614, 10.774], [7.177, 4.335, 10.293], [9.471, 7.399, 7.248], [5.486, 0.653, 10.083], [7.084, 4.106, 6.091], [7.29, 6.277, 11.923], [1.385, 0.255, 16.823], [5.647, 8.028, 12.97], [6.197, 3.167, 14.804], [10.009, 3.853, 5.836], [5.543, 4.683, 8.238], [2.945, 1.276, 13.088], [9.645, 5.163, 11.099], [8.111, 5.593, 10.699], [5.961, 2.171, 9.677], [2.896, 0.24, 11.872], [2.164, 1.002, 8.228], [5.039, 4.275, 14.817], [2.068, 5.464, 8.651], [9.799, 1.173, 13.2], [1.603, 0.148, 10.867], [6.283, 10.276, 11.271], [8.352, 6.4, 7.881], [6.032, 5.204, 6.765], [10.206, 9.215, 9.022], [9.407, 3.452, 22.039], [1.901, 10.313, 21.42], [9.665, 1.675, 19.967], [7.249, 3.063, 17.511], [8.324, 5.109, 16.427], [0.137, 8.822, 19.405], [3.343, 8.713, 21.868], [10.016, 3.549, 18.118], [7.736, 4.562, 20.06], [8.873, 5.137, 18.491], [9.985, 8.797, 23.683], [5.947, 3.889, 20.897], [1.932, 1.718, 23.345], [3.112, 1.677, 21.682], [6.609, 6.832, 16.368], [5.045, 5.882, 20.827], [3.887, 1.139, 14.923], [4.161, 3.495, 21.835], [8.718, 1.534, 21.834], [0.669, 0.253, 19.761], [10.075, 6.765, 18.126], [6.842, 4.869, 22.579], [6.02, 0.116, 20.693], [1.985, 1.458, 15.827], [9.798, 7.147, 21.798], [7.244, 7.86, 23.61], [5.969, 6.733, 22.658], [2.322, 10.202, 18.073], [9.912, 10.288, 21.544], [1.536, 3.669, 21.545], [2.012, 8.765, 23.499], [6.83, 2.202, 21.468], [3.365, 9.808, 15.721], [0.658, 7.039, 23.258], [1.755, 6.928, 21.56], [1.945, 1.829, 19.997], [6.006, 7.522, 19.724], [2.481, 5.292, 19.628], [1.924, 5.144, 23.568], [5.56, 2.109, 18.251], [7.058, 1.088, 19.102], [5.141, 10.224, 13.84], [8.832, 8.502, 18.394], [5.294, 9.362, 18.936], [8.751, 5.356, 21.8], [7.416, 6.837, 18.34], [1.108, 3.584, 19.422], [10.22, 9.093, 13.56], [1.196, 7.072, 19.485], [3.055, 5.289, 21.859], [0.543, 3.501, 23.239], [5.271, 5.131, 16.228], [8.414, 8.656, 22.205], [9.927, 1.536, 23.527], [3.792, 8.822, 17.725], [10.337, 5.247, 20.078], [8.289, 8.137, 16.328], [7.411, 10.45, 22.203], [3.732, 5.19, 17.918], [9.948, 5.327, 23.58], [7.666, 8.996, 19.994], [5.428, 8.504, 21.421], [7.441, 6.93, 21.216], [2.988, 8.26, 19.876], [3.973, 6.88, 22.92], [4.339, 0.137, 22.106], [5.096, 8.05, 15.876], [8.766, 10.254, 17.664], [8.798, 1.676, 17.978], [4.666, 1.537, 20.003], [5.049, 3.989, 18.91], [0.719, 10.386, 23.133], [7.659, 3.431, 15.752], [9.794, 2.493, 14.392], [1.461, 8.25, 13.076], [0.614, 9.512, 16.112], [2.629, 7.626, 14.416], [9.661, 5.203, 15.065], [4.853, 1.341, 16.648], [9.757, 8.546, 15.346], [4.834, 6.904, 18.148], [0.52, 3.787, 15.028], [0.07, 6.799, 15.184], [0.38, 1.09, 17.82], [4.128, 8.705, 14.486], [2.27, 7.33, 17.611], [2.608, 5.267, 16.156], [1.805, 6.85, 15.862], [7.751, 9.788, 13.357], [2.059, 3.439, 15.972], [2.41, 3.476, 17.83], [3.682, 3.32, 14.879]]}, "structure_after_r2SCAN": {"cell_angstrom": [10.5, 10.5, 29.0], "elements": "O O Si Si Si O O O Si O O Si O O Si O Si O Si Si O O O O O Si O Si O O O O Si O Si Si O O Si O O O O Si O O O O O O Si O O Si O O O O O O Si O Si O Si Si O O O Si Si O O O O O O O Hf O O Hf O Hf O Hf Hf O Hf O Hf Hf O O Hf O O O Hf O O O O O O Hf O O Hf O O Hf O O Hf O Hf O Hf O Hf Hf Hf O Hf O Hf O O O Hf O O O O O O O O O Hf O O Hf Al Ga Ga O O Ga O Ga O O O O Al O O Ga O Ga O O", "tags": "11100011100110011011101000011110000000100010011110101111001111101011100022111121112122111221121122212221122111211111211112212211121212112211111211111111111111111111", "positions_angstrom": [[4.633, 3.817, 10.984], [9.247, 10.292, 11.168], [0.742, 5.922, 11.183], [5.177, 0.056, 7.055], [10.236, 8.836, 7.441], [8.065, 0.122, 8.754], [1.906, 4.82, 11.672], [10.357, 1.367, 9.378], [9.393, 10.639, 12.718], [1.141, 4.42, 7.835], [4.697, 5.555, 5.875], [2.998, 3.961, 10.777], [3.102, 9.618, 12.58], [2.021, 5.082, 5.47], [1.091, 3.98, 6.268], [0.828, 7.21, 12.113], [6.411, 10.064, 12.716], [6.965, 6.523, 7.018], [9.456, 10.52, 9.611], [5.793, 3.897, 9.733], [1.111, 6.3, 9.642], [5.476, 10.496, 8.618], [8.184, 6.751, 9.441], [4.266, 1.364, 6.656], [8.49, 2.088, 7.026], [3.159, 6.142, 6.0], [2.283, 10.496, 5.685], [6.424, 6.967, 13.075], [8.84, 4.503, 13.922], [2.107, 2.713, 10.257], [5.218, 5.907, 13.405], [9.384, 10.019, 6.645], [2.674, 8.983, 6.198], [4.204, 9.258, 6.776], [2.622, 1.268, 6.668], [8.585, 3.684, 6.682], [8.774, 4.814, 7.862], [2.877, 6.382, 7.588], [1.462, 1.376, 9.641], [6.706, 0.15, 6.449], [2.934, 7.616, 5.317], [1.292, 8.655, 7.03], [9.018, 2.596, 15.676], [8.154, 0.487, 7.176], [1.854, 2.555, 6.09], [7.359, 7.077, 14.357], [3.243, 4.81, 9.44], [4.122, 0.836, 10.673], [7.161, 4.5, 10.383], [9.471, 7.399, 7.248], [5.574, 0.815, 9.996], [7.084, 4.106, 6.091], [7.344, 6.628, 11.822], [1.589, 0.795, 16.623], [5.784, 8.502, 12.84], [6.375, 3.746, 14.593], [10.009, 3.853, 5.836], [5.543, 4.683, 8.238], [3.053, 1.719, 12.907], [9.676, 5.383, 11.172], [8.138, 5.757, 10.724], [6.065, 2.299, 9.538], [3.007, 0.567, 11.804], [2.164, 1.002, 8.228], [5.176, 4.806, 14.647], [2.068, 5.464, 8.651], [9.915, 1.615, 13.017], [1.673, 0.323, 10.876], [6.453, 10.601, 11.187], [8.352, 6.4, 7.881], [6.032, 5.204, 6.765], [10.206, 9.215, 9.022], [9.677, 4.084, 21.818], [2.171, 10.944, 21.199], [9.937, 2.325, 19.739], [7.442, 3.626, 17.271], [8.523, 5.662, 16.218], [0.369, 9.428, 19.214], [3.614, 9.345, 21.648], [10.259, 4.166, 17.878], [8.0, 5.182, 19.832], [9.125, 5.758, 18.26], [10.256, 9.428, 23.462], [6.223, 4.512, 20.683], [2.202, 2.35, 23.124], [3.383, 2.308, 21.461], [6.753, 7.409, 16.216], [5.307, 6.51, 20.614], [4.065, 1.672, 14.746], [4.431, 4.126, 21.614], [8.989, 2.165, 21.613], [0.934, 0.863, 19.544], [10.338, 7.378, 17.877], [7.113, 5.5, 22.358], [6.283, 0.731, 20.482], [2.162, 1.999, 15.623], [10.068, 7.778, 21.577], [7.515, 8.491, 23.389], [6.239, 7.364, 22.437], [2.528, 10.781, 17.886], [10.182, 10.919, 21.322], [1.807, 4.3, 21.324], [2.283, 9.396, 23.278], [7.098, 2.829, 21.249], [3.485, 10.357, 15.539], [0.928, 7.671, 23.038], [2.025, 7.56, 21.339], [2.187, 2.443, 19.798], [6.242, 8.133, 19.512], [2.715, 5.896, 19.415], [2.194, 5.775, 23.347], [5.773, 2.692, 18.03], [7.293, 1.694, 18.882], [5.293, 10.734, 13.698], [9.068, 9.115, 18.193], [5.549, 9.962, 18.695], [9.022, 5.988, 21.579], [7.659, 7.433, 18.153], [1.331, 4.174, 19.217], [10.415, 9.525, 13.426], [1.432, 7.686, 19.288], [3.326, 5.921, 21.638], [0.814, 4.133, 23.018], [5.416, 5.678, 16.04], [8.684, 9.288, 21.984], [10.198, 2.168, 23.306], [4.023, 9.411, 17.522], [10.576, 5.885, 19.857], [8.439, 8.708, 16.141], [7.682, 11.081, 21.982], [3.952, 5.76, 17.731], [10.218, 5.958, 23.359], [7.914, 9.627, 19.779], [5.699, 9.136, 21.2], [7.707, 7.566, 20.995], [3.265, 8.875, 19.665], [4.244, 7.511, 22.699], [4.61, 0.769, 21.886], [5.239, 8.615, 15.678], [8.995, 10.848, 17.441], [9.018, 2.271, 17.759], [4.913, 2.152, 19.797], [5.295, 4.58, 18.703], [0.99, 11.018, 22.912], [7.849, 3.991, 15.525], [9.976, 3.003, 14.159], [1.595, 8.556, 12.977], [0.793, 10.033, 15.965], [2.773, 8.05, 14.329], [9.86, 5.707, 14.863], [5.046, 1.865, 16.452], [9.94, 9.059, 15.215], [5.085, 7.476, 17.936], [0.7, 4.298, 14.823], [0.229, 7.318, 15.013], [0.599, 1.672, 17.604], [4.19, 9.223, 14.3], [2.51, 7.912, 17.45], [2.727, 5.782, 16.044], [1.927, 7.363, 15.782], [7.908, 10.253, 13.329], [2.219, 3.966, 15.819], [2.667, 3.989, 17.667], [3.839, 3.839, 14.707]]}, "run_times": ["melt and quench of 2 cells with the learned potential PET-MAD, 64 runs (164 atoms): 2,758 to 4,999 s each on 4 vCPUs (AMD EPYC, Intel Xeon).", "r²SCAN relaxation, 128 runs (164 atoms): 114 to 558 s each on 16 vCPUs (AMD EPYC, Intel Xeon).", "HSE06 single point, 4 runs (164 atoms): 427 to 525 s each on 16 vCPUs (AMD EPYC)."]}